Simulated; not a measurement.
{"formula": "Y4CNS2", "space_group": "P-3m1", "property": "electric field gradients and quadrupole couplings", "method": {"name": "r²SCAN", "program": "dft", "known_error": "In our tests on 74 crystals, 83 quadrupole couplings of various elements lay typically 10% from the measured ones, and within 25% four times in five, though small ones can be far off."}, "notes": ["The gradients are for atoms at rest. Vzz is the tensor's principal value of largest size. A coupling is the size of eQVzz/h, for the isotope's tabulated quadrupole moment Q (Stone, IAEA, INDC(NDS)-0833, 2021). A site's number counts its element's sites in the structure's order."], "caution": "Some of these results are doubtful; see the notes after them.", "values": {"sites": {"Y1": {"Vzz_1e21_V_per_m2": 0.57, "asymmetry": 0.0}, "Y2": {"Vzz_1e21_V_per_m2": -0.04, "asymmetry": 0.0}, "C": {"Vzz_1e21_V_per_m2": 0.56, "asymmetry": 0.0}, "N": {"Vzz_1e21_V_per_m2": -0.06, "asymmetry": 0.0, "Vzz_axis": "along c", "isotope": "14N", "quadrupole_coupling_size_MHz": 0.028, "highest_NQR_line_MHz": 0.021}, "S": {"Vzz_1e21_V_per_m2": 2.12, "asymmetry": 0.0, "isotope": "33S", "quadrupole_coupling_size_MHz": 3.56, "highest_NQR_line_MHz": 1.78}}}, "structure": {"cell": {"a": 3.662, "c": 12.767}, "sites": [["Y", "2d", "1/3", "2/3", 0.1045], ["Y", "2d", "1/3", "2/3", 0.3977], ["C", "1a", 0, 0, 0], ["N", "1b", 0, 0, 0.5], ["S", "2d", "1/3", "2/3", 0.7442]], "relaxed_in": "r²SCAN", "starting_structure": "a calculated one from the Open Quantum Materials Database"}, "ground_state": {"method": "r²SCAN", "program": "dft", "energy_above_hull_meV_per_atom": 60, "magnetic_order": "none"}, "notes_on_the_results": {"notes": ["At N, a coarser mesh of k-points changes the gradient by 41%.", "By Löwdin's projections, N's p orbital along the axis of Vzz holds 1.42 electrons, and the two across it 1.42 each on average. These counts move charge from anions to cations, so they compare only between sites with like neighbours, and to about 0.03 electron. In our tests an imbalance of under 0.2 electron followed the gradient poorly.", "At Y1, Y2, C and S, a coarser mesh of k-points may change the gradient by up to a quarter, or by 0.04 × 10²¹ V/m² where it is small."]}, "run_times": {"this_property": ["r²SCAN single point with electric field gradients, 2 runs (8 atoms): 9 s (1,445 k-points) and 19 s (3,388 k-points) on 16 vCPUs (Intel Xeon).", "r²SCAN single point (8 atoms, 784 k-points): 13 s on 4 vCPUs (Intel Xeon).", "Together these used 8.3 vCPU-minutes."]}}